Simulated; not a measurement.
{"formula": "C7H4Ag3O5P", "space_group": "P2_1/c", "property": "relaxed structure and formation energy", "method": {"name": "r²SCAN+rVV10", "program": "dft", "known_error": "On molecular and organic crystals with hydrogen in our tests, none with a Hubbard U, it put 14 formation energies 0.1 eV per atom below their measured enthalpies, and made volumes 5% too small, on average. Its competing phases and elements may have used any of our builds. Put on one zero, their energies agreed within 0.13 meV per atom in nine of ten, but about one magnetic run in fifty ended in another state."}, "notes": ["The hull is built from a list of measured and predicted phases of these elements, in the same method. Most of those were relaxed by a learned potential and then loosely by DFT, which in a few left the potential's cell as it was.", "In our tests the cohesive energies of 22 transition metals missed by 0.4 eV per atom on average, and a compound carries its elements' errors in proportion.", "The formation energy leaves out zero-point energy, which matters with so much hydrogen.", "An organic compound can lie far above the hull and still keep, since its bonds change only over high barriers.", "The groups are judged by their atoms' distances, and leave out bonds to metals.", "A label such as Ag1 counts that element's sites, in the structure's order.", "Our list of phases has no other structure of this formula, so none was compared.", "r²SCAN+rVV10 puts Cu's and Ag's filled d levels too high, so such a compound's gap is typically 0.6 to 1.1 eV too narrow, and can close."], "caution": "Some of these results are doubtful; see the notes after them.", "structure": {"cell": {"a": 7.044, "b": 5.417, "c": 22.928, "beta": 93.61}, "sites": [["Ag", "4e", 0.0529, 0.18, 0.448], ["Ag", "4e", 0.2373, 0.6601, 0.432], ["Ag", "4e", 0.4448, 0.1996, 0.4541], ["H", "4e", 0.1148, 0.6716, 0.7678], ["H", "4e", 0.122, 0.7032, 0.6603], ["H", "4e", 0.3912, 0.5301, 0.264], ["H", "4e", 0.3893, 0.5086, 0.1558], ["C", "4e", 0.1744, -0.0241, 0.2429], ["C", "4e", 0.1769, -0.0392, 0.1826], ["C", "4e", 0.2501, 0.3025, 0.8367], ["C", "4e", 0.2517, 0.1815, 0.2721], ["C", "4e", 0.2534, 0.1523, 0.1507], ["C", "4e", 0.3301, 0.1275, 0.7406], ["C", "4e", 0.3296, 0.1412, 0.6802], ["P", "4e", 0.254, 0.132, 0.0722], ["O", "4e", 0.0705, 0.241, 0.5466], ["O", "4e", 0.1527, 0.0397, 0.3628], ["O", "4e", 0.2523, 0.64, 0.5543], ["O", "4e", 0.3462, 0.1318, 0.8623], ["O", "4e", 0.4325, 0.2303, 0.5543]], "relaxed_in": "r²SCAN+rVV10", "before_relaxation": {"source": "a measured one from the Crystallography Open Database", "space_group": "P2_1/c", "cell": {"a": 6.94, "b": 5.769, "c": 22.96, "beta": 92.56}, "sites": [["Ag", "4e", 0.03, 0.1896, 0.4445], ["Ag", "4e", 0.2384, 0.6616, 0.4336], ["Ag", "4e", 0.4551, 0.1993, 0.4476], ["H", "4e", 0.1328, 0.5949, 0.7656], ["H", "4e", 0.1465, 0.6348, 0.6648], ["H", "4e", 0.3619, 0.5515, 0.2547], ["H", "4e", 0.3708, 0.5148, 0.1543], ["C", "4e", 0.1836, 0.0285, 0.2429], ["C", "4e", 0.1893, 0.0067, 0.1831], ["C", "4e", 0.2513, 0.2469, 0.8352], ["C", "4e", 0.252, 0.2306, 0.2701], ["C", "4e", 0.2569, 0.1886, 0.1487], ["C", "4e", 0.3182, 0.0896, 0.7362], ["C", "4e", 0.3222, 0.1107, 0.6768], ["P", "4e", 0.2552, 0.1655, 0.0696], ["O", "4e", 0.0689, 0.2166, 0.546], ["O", "4e", 0.1783, 0.091, 0.3639], ["O", "4e", 0.2558, 0.5893, 0.5522], ["O", "4e", 0.322, 0.0717, 0.8582], ["O", "4e", 0.4343, 0.2059, 0.5491]]}}, "values": {"formation_energy_eV_per_atom": -0.536, "energy_above_hull_meV_per_atom": 256, "cohesive_energy_eV_per_atom": 5.07, "band_gap_eV": 2.01, "gap_is_direct": false, "least_direct_gap_eV": 2.07, "density_g_per_cm3": 3.98, "volume_Å3_per_atom": 10.91, "magnetic_order": "none", "covalent_groups_of_non_metals_per_formula_unit": {"C7H4O5P": 1}, "dimensions_of_bonding": 3, "is_polar": false, "nearest_neighbours_Å": {"H–C": 1.08, "C–O": 1.27, "C–C": 1.39, "P–O": 1.53, "Ag–O": 2.25}, "neighbours": {"Ag1": "4 O at 2.25 to 2.45 Å and 4 Ag at 2.76 to 3.20 Å", "Ag2": "5 O at 2.32 to 2.80 Å and 3 Ag (1 at 2.92, 1 at 2.94 and 1 at 3.13 Å)", "Ag3": "4 O at 2.31 to 2.50 Å and 3 Ag (1 at 2.76, 1 at 2.92 and 1 at 3.08 Å) [AgO₄, with angles of 90 to 146°; 1 more O at 2.97 Å]", "H1, H2, H3 and H4": "1 C at 1.08 to 1.09 Å", "C1, C2, C6 and C7": "1 H at 1.08 to 1.09 Å and 2 C at 1.39 to 1.40 Å (C–C–C 120 to 121°)", "C3": "2 O at 1.27 Å (124° apart) and 1 C at 1.48 Å", "C4": "3 C (1 at 1.39, 1 at 1.40 and 1 at 1.48 Å)", "C5": "2 C at 1.40 Å (119° apart) and 1 P at 1.80 Å", "P": "3 O (1 at 1.53, 1 at 1.54 and 1 at 1.55 Å) and 1 C at 1.80 Å", "O1 and O5": "1 P at 1.54 to 1.55 Å and 3 Ag at 2.28 to 2.50 Å", "O2": "1 C at 1.27 Å and 2 Ag at 2.25 and 2.64 Å", "O3": "1 P at 1.53 Å and 3 Ag (1 at 2.32, 1 at 2.36 and 1 at 2.80 Å)", "O4": "1 C at 1.27 Å and 2 Ag at 2.36 and 2.41 Å"}, "lowest_mixture_of_other_formulas": [{"formula": "(H3PO4)2·H2O", "space_group": "P2_1/c", "share_of_atoms": 0.475, "formation_energy_eV_per_atom": -1.559, "structure_is_from": "the Materials Project"}, {"formula": "C", "share_of_atoms": 0.338}, {"formula": "Ag", "share_of_atoms": 0.15}, {"formula": "CO2", "space_group": "Pa-3", "share_of_atoms": 0.037, "formation_energy_eV_per_atom": -1.384, "structure_is_from": "the Materials Project"}], "energy_above_that_mixture_meV_per_atom": 256}, "measured": ["Measured at 293 K: a = 6.940 Å, b = 5.769 Å, c = 22.960 Å and β = 92.56° (Rueff et al., Inorganic chemistry, 2015; COD 4342400). The relaxed volume is 4.9% smaller. In the measured cell, the relaxed fractional coordinates put the farthest atom 0.46 Å from its measured place."], "notes_on_the_results": {"notes": ["DFT reaches this structure both by itself and after a learned potential has taken the relaxation's first steps. No distortion of lower symmetry was looked for, except any that an order of spins or orbitals brings, so the crystal may be unstable against one.", "Its cell's b ends 6% shorter than in the measured structure from which it began, which is beyond the usual error.", "Through its 4 O, Ag1 shares edges with 3 Ag, and corners with 1 Ag (Ag–O–Ag 133°) and 3 P. Through its 5 O, Ag2 shares edges with 3 Ag, and corners with 2 Ag (Ag–O–Ag 76 to 84°) and 3 P. Through its 4 O, Ag3 shares edges with 2 Ag, and corners with 3 Ag (Ag–O–Ag 76 to 133°) and 3 P. Through its 3 O, P shares corners with 9 Ag. That count leaves out C.", "The formation energy is relative to fcc Ag, H₂ molecules, graphite, black P (measured enthalpies usually start from red P or else from white P, which lies higher) and O₂ molecules.", "No moments survive from a start with parallel spins.", "The band gap is indirect, from the zone-boundary point k = (0, 0.5, 0) to Γ. The least direct gap lies at Γ. Here k is in the reciprocal axes of the conventional cell."]}, "run_times": {"relaxation_and_ground_state": ["The learned potential PET-MAD, first guess at the structure, which DFT may not use (80 atoms): 57 s on 4 vCPUs (AMD EPYC).", "r²SCAN+rVV10 single point, 3 runs (80 atoms): from 30 s to 36 s (both of those: 12 k-points, spin-polarised) on 16 vCPUs (Intel Xeon), summing to 1.7 min.", "r²SCAN+rVV10 relaxation, 3 runs (80 atoms, 12 k-points): from 23 s (2 steps) to 61 s (9 steps) on 16 vCPUs (Intel Xeon), summing to 2.1 min.", "r²SCAN+rVV10 single point with band energies, 3 runs (80 atoms, 18 k-points): from 31 s (bands at 9 k-points) to 60 s (bands at 44 k-points) on 16 vCPUs (Intel Xeon), summing to 2.1 min.", "Together these used 98 vCPU-minutes."]}}